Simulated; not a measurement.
{"formula": "C10H8Hg2N6S4", "space_group": "C2/c", "property": "band gap", "method": {"name": "HSE06, without phonons or spin–orbit coupling, but for the values that name the coupling", "program": "dft", "known_error": "In our tests on 150 semiconductors to which it gave 1 to 4 eV, HSE06 missed the measured gap by 0.3 eV on average, and was up to about 1 eV too narrow in ionic ones."}, "notes": ["The change that spin–orbit coupling makes to the gap is from HSE06 made self-consistent with it."], "values": {"band_gap_eV": 3.9, "gap_type": "direct", "valence_top_at": "Γ", "conduction_bottom_at": "Γ", "least_direct_gap_eV": 3.9, "band_gap_with_spin_orbit_eV": 3.9, "least_direct_gap_with_spin_orbit_eV": 3.9}, "structure": {"cell": {"a": 15.035, "b": 10.894, "c": 11.133, "beta": 114.55}, "sites": [["Hg", "8f", 0.2395, 0.0893, 0.1021], ["C", "8f", 0.0598, 0.1637, 0.4542], ["C", "8f", 0.1259, 0.4676, 0.1249], ["C", "8f", 0.1342, 0.0519, 0.7999], ["C", "8f", 0.1596, 0.2077, 0.4801], ["C", "8f", 0.1745, 0.3234, 0.4384], ["N", "8f", 0.1356, 0.3835, 0.0664], ["N", "8f", 0.143, 0.0245, 0.2322], ["N", "8f", 0.2374, 0.1353, 0.5425], ["H", "8f", 0.0104, 0.2403, 0.4433], ["H", "8f", 0.0296, 0.1107, 0.3628], ["H", "8f", 0.0608, 0.1041, 0.5333], ["H", "8f", 0.113, 0.3845, 0.3883], ["S", "8f", 0.1069, 0.4117, 0.7026], ["S", "8f", 0.116, 0.1602, 0.8919]], "relaxed_in": "r²SCAN+rVV10", "starting_structure": "a measured one from the Crystallography Open Database"}, "ground_state": {"method": "r²SCAN+rVV10", "program": "dft", "energy_above_hull_meV_per_atom": 285, "band_gap_eV": 3.04, "band_gap_with_spin_orbit_eV": 3.04, "magnetic_order": "none"}, "run_times": {"this_property": ["HSE06 single point with band energies (60 atoms, 9 k-points, bands at 5 k-points): 35 s on 32 vCPUs (AMD EPYC).", "HSE06 single point (60 atoms, 9 k-points): 21 s on 32 vCPUs (AMD EPYC).", "HSE06+SOC single point (60 atoms, 9 k-points): 1.8 min on 32 vCPUs (AMD EPYC).", "Together these used 86 vCPU-minutes."]}}